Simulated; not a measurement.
{"material": "amorphous SiO₂/largely crystalline HfO₂ with an oxide layer of 75% Zr and 25% Sc", "family": "dipole layers between amorphous silica and largely crystalline hafnia", "design": {"dopant": "Zr", "codopant": "Sc", "share": 25}, "added_cations_1e14_per_cm2": {"Sc": 1.81, "Zr": 5.44}, "method": "Learned potentials made this structure. NEP89 quenched the two films, and PET-MAD relaxed them, and then, with every mass set to 25 u, melted the middle of the stack at 5000 K, held it at 3200 K for 4.5 ps, cooled it to 1400 K in 9 ps and then to 100 K, and relaxed it. r²SCAN at 500 eV (PAW, Γ point, dipole correction) then relaxed it for up to 12 steps, towards 0.12 eV/Å. Atoms tagged 0 stayed where the potentials put them, and those tagged 2 moved as one body. The undoped stacks' and crystalline oxides' values were calculated beforehand in the DFT code, with the same PAW files. A threshold shift is the vacuum step of a blank, which is the same stack with a layer of HfO₂, less this stack's.", "check_against_measurements": "This method missed its check: for six elements, differences between mean shifts were 0.32 V off, where 0.25 was allowed and predicting no change gives 0.44. That supports a large change's direction, and not its size. The other quantities are unchecked. Measured with Sc alone, in other stacks: −0.05 V for a whole film of its oxide, with fixed charge taken out (Adachi et al., ECS Transactions 11(4), 157, 2007). No measured shift was compared for Zr.", "limits": "There is no silicon channel, gate metal or fixed charge, and the layer was put at the interface by hand. The potentials have no explicit long-range electrostatics. PET-MAD's energies favour large dipoles more than r²SCAN's do, so it probably exaggerates differences between layers. The slab's free faces can set its gap. The melt's height is fixed by an assumed volume for each oxide, which the added thickness mostly repeats.", "note": "This is one small glass. Its step scatters from glass to glass by 0.6 to 1.2 V, depending on the layer, so only the mean of many is a prediction. A state's shares are as the DFT code divides it among the atoms, and another division would give other shares.", "zero_of_the_shifts": "The blank only adds HfO₂ to HfO₂, which should shift nothing, yet its vacuum step lies 0.26 ± 0.05 V from that of the stack with no layer, for an unknown cause. So the zero of these shifts is unsure by about that much, and those from the blank were mostly more negative than the measured ones. This layer's mean shift is negative from the blank and positive from the stack with no layer, so the calculation doesn't show which way it moves a threshold.", "threshold_shift_of_all_cells_V": {"mean": -0.095, "standard_error": 0.066, "cells": 127, "mean_from_the_stack_with_no_layer": 0.167}, "r2SCAN": {"vacuum_step_hafnia_less_silica_eV": -1.229, "slab_gap_eV": 4.295, "highest_filled_state_shares": {"Si": 0.0, "O": 0.94, "Hf": 0.06, "Sc": 0.0, "Zr": 0.0}, "lowest_empty_state_shares": {"Si": 0.0, "O": 0.39, "Hf": 0.43, "Sc": 0.0, "Zr": 0.18}, "threshold_shift_V": -0.038, "largest_force_left_eV_per_angstrom": 0.091, "dopants": {"Sc": {"effective_coordination_number": 4.4, "oxygen_bond_angstrom": 2.035, "share_of_its_oxygens_on_Si": 0.5, "share_of_its_oxygens_on_Hf": 0.4}, "Zr": {"effective_coordination_number": 4.96, "oxygen_bond_angstrom": 2.061, "share_of_its_oxygens_on_Si": 0.39, "share_of_its_oxygens_on_Hf": 0.57}}, "Si_O_Si_bridges": 41, "oxygens_on_one_Si": 14, "O_O_bonds": 0}, "structure_from_the_learned_potentials": {"cell_angstrom": [10.5, 10.5, 29.0], "elements": "Si O Si O O O O O O Si O O Si O O O Si O O O Si O O O Si O O O O O Si O Si Si Si Si Si Si O O O O O Si Si O O O Si O O Si O Si Si O O Si O Si O O O O Si O O O O O Si O O O O Hf O O O O Hf O O Hf O Hf Hf O O O O O Hf O Hf O Hf O Hf Hf Hf O Hf O Hf O Hf O Hf O O Hf O O Hf O Hf O O O O O O Hf Hf Hf Hf O O O O Hf O O O O O O O O O Hf O O O Sc Sc O O O O O Zr O O Zr Zr O Zr O Zr O O O Zr O O", "tags": "11010110011110111000000011111010111100011100100100101001100110111001000112222112122212121111211211121212221122211211221112111221122222221111221211111111111111111111111", "positions_angstrom": [[1.8, 4.28, 13.688], [7.787, 0.272, 12.223], [9.562, 9.841, 6.46], [8.241, 6.193, 15.626], [8.583, 8.67, 5.852], [1.5, 4.001, 12.121], [3.245, 2.617, 10.68], [3.155, 3.699, 8.015], [9.185, 4.072, 5.755], [4.316, 3.852, 10.656], [3.957, 10.478, 10.055], [2.647, 8.289, 10.362], [6.514, 8.026, 9.478], [2.905, 9.26, 7.748], [4.939, 8.194, 9.098], [5.576, 3.461, 9.703], [3.573, 9.069, 9.256], [1.441, 1.63, 7.451], [7.373, 2.01, 5.935], [2.531, 6.176, 7.465], [7.741, 3.559, 6.386], [5.068, 5.57, 7.745], [2.299, 7.861, 5.524], [6.284, 1.317, 8.206], [4.489, 0.38, 11.544], [1.019, 3.049, 9.663], [1.288, 6.881, 12.18], [4.607, 3.994, 12.254], [5.609, 1.607, 11.742], [8.574, 0.166, 7.477], [6.91, 9.474, 11.88], [7.752, 3.458, 8.042], [7.579, 6.744, 11.98], [6.797, 2.628, 9.055], [7.811, 2.141, 14.452], [7.28, 1.732, 11.756], [7.122, 0.737, 6.95], [2.515, 6.272, 5.847], [0.587, 4.054, 7.471], [3.403, 0.796, 12.673], [6.346, 1.428, 14.586], [3.669, 5.204, 9.936], [2.121, 0.061, 5.547], [1.067, 1.28, 5.882], [10.367, 7.684, 12.444], [4.037, 5.784, 5.371], [10.129, 0.573, 5.548], [4.096, 6.868, 12.185], [3.575, 5.255, 8.299], [0.416, 9.106, 6.972], [7.828, 2.704, 12.908], [7.108, 8.424, 6.551], [8.879, 0.954, 14.824], [5.492, 5.781, 6.184], [1.964, 9.177, 6.422], [6.906, 6.798, 10.471], [5.323, 9.636, 12.185], [1.657, 3.068, 8.187], [7.347, 8.009, 8.11], [1.658, 2.751, 11.1], [0.474, 4.925, 14.394], [6.373, 9.893, 6.392], [2.548, 8.774, 13.086], [7.414, 8.218, 12.727], [2.752, 7.653, 11.884], [0.985, 2.749, 5.173], [1.237, 5.369, 5.299], [7.742, 2.172, 10.294], [6.233, 7.219, 5.918], [6.572, 4.59, 5.858], [0.334, 4.105, 5.87], [7.025, 9.341, 10.275], [9.652, 4.558, 17.874], [2.281, 8.175, 22.007], [0.518, 3.242, 23.822], [4.03, 7.062, 22.293], [5.776, 5.655, 21.808], [0.599, 1.719, 20.111], [3.988, 1.215, 20.06], [7.534, 0.435, 23.759], [5.895, 0.461, 19.594], [4.026, 3.246, 23.82], [0.524, 0.433, 23.765], [4.024, 1.811, 22.295], [9.138, 7.378, 18.169], [0.53, 7.059, 22.3], [9.206, 5.56, 19.633], [7.522, 3.244, 23.818], [7.628, 4.413, 19.732], [3.844, 6.146, 16.471], [0.361, 9.678, 19.622], [6.068, 1.04, 17.756], [9.272, 4.394, 23.395], [5.88, 6.692, 18.08], [5.922, 5.388, 19.659], [2.268, 0.398, 21.81], [9.221, 0.537, 19.727], [10.273, 7.81, 14.12], [9.089, 7.88, 15.914], [2.272, 4.394, 23.395], [2.148, 0.395, 19.642], [5.774, 2.926, 22.0], [0.525, 3.055, 18.352], [4.022, 5.685, 23.761], [0.52, 1.808, 22.293], [4.036, 8.494, 23.822], [7.204, 8.161, 18.498], [0.495, 6.905, 20.092], [5.775, 4.395, 23.389], [7.53, 8.494, 23.82], [5.78, 8.178, 21.998], [0.62, 8.167, 18.288], [9.507, 1.52, 18.02], [9.273, 5.654, 21.814], [2.106, 5.55, 19.705], [10.306, 9.463, 16.852], [9.283, 9.647, 23.391], [9.283, 8.176, 22.006], [1.782, 1.202, 17.733], [4.062, 1.145, 15.612], [7.775, 9.726, 19.546], [0.535, 8.491, 23.827], [4.01, 6.415, 20.082], [2.768, 10.334, 16.415], [10.265, 0.962, 16.211], [7.525, 1.81, 22.289], [5.783, 9.644, 23.39], [7.506, 6.911, 20.163], [5.368, 9.045, 19.031], [5.777, 0.402, 21.808], [7.521, 5.687, 23.767], [7.53, 7.061, 22.294], [4.027, 0.435, 23.763], [2.271, 2.922, 22.01], [9.278, 0.401, 21.804], [2.266, 5.65, 21.812], [8.1, 3.371, 15.412], [2.288, 4.116, 18.143], [2.508, 2.976, 14.317], [2.823, 5.522, 14.059], [0.524, 5.683, 23.772], [2.281, 9.644, 23.395], [7.527, 1.611, 20.229], [9.272, 2.929, 22.002], [5.04, 4.128, 18.379], [6.004, 0.069, 16.151], [4.946, 5.558, 13.422], [6.839, 5.687, 12.881], [4.544, 9.235, 16.472], [0.3, 2.906, 16.273], [1.318, 0.323, 14.95], [0.996, 1.447, 11.74], [4.423, 2.307, 13.987], [4.969, 3.962, 14.984], [2.652, 9.387, 18.383], [4.055, 7.754, 17.821], [3.974, 4.265, 16.795], [9.214, 6.716, 11.852], [9.524, 4.666, 15.863], [7.452, 8.951, 16.57], [1.593, 6.98, 14.887], [2.199, 6.918, 18.28], [0.283, 6.696, 16.399], [2.24, 8.412, 16.014], [1.394, 10.442, 12.95], [0.021, 9.234, 12.038], [0.426, 4.357, 19.97]]}, "structure_after_r2SCAN": {"cell_angstrom": [10.5, 10.5, 29.0], "elements": "Si O Si O O O O O O Si O O Si O O O Si O O O Si O O O Si O O O O O Si O Si Si Si Si Si Si O O O O O Si Si O O O Si O O Si O Si Si O O Si O Si O O O O Si O O O O O Si O O O O Hf O O O O Hf O O Hf O Hf Hf O O O O O Hf O Hf O Hf O Hf Hf Hf O Hf O Hf O Hf O Hf O O Hf O O Hf O Hf O O O O O O Hf Hf Hf Hf O O O O Hf O O O O O O O O O Hf O O O Sc Sc O O O O O Zr O O Zr Zr O Zr O Zr O O O Zr O O", "tags": "11010110011110111000000011111010111100011100100100101001100110111001000112222112122212121111211211121212221122211211221112111221122222221111221211111111111111111111111", "positions_angstrom": [[1.778, 4.365, 13.61], [7.776, 0.276, 12.216], [9.562, 9.841, 6.46], [8.215, 6.327, 15.494], [8.583, 8.67, 5.852], [1.506, 4.12, 12.032], [3.237, 2.654, 10.669], [3.155, 3.699, 8.015], [9.185, 4.072, 5.755], [4.324, 3.874, 10.64], [3.963, 10.471, 10.033], [2.644, 8.287, 10.329], [6.501, 8.032, 9.464], [2.905, 9.26, 7.748], [4.934, 8.19, 9.066], [5.579, 3.471, 9.688], [3.576, 9.066, 9.238], [1.441, 1.63, 7.451], [7.373, 2.01, 5.935], [2.531, 6.176, 7.465], [7.741, 3.559, 6.386], [5.068, 5.57, 7.745], [2.299, 7.861, 5.524], [6.284, 1.317, 8.206], [4.494, 0.377, 11.519], [1.005, 3.054, 9.646], [1.288, 6.913, 12.148], [4.624, 4.026, 12.23], [5.607, 1.604, 11.685], [8.574, 0.166, 7.477], [6.9, 9.479, 11.87], [7.752, 3.458, 8.042], [7.581, 6.75, 11.945], [6.796, 2.628, 9.045], [7.776, 2.251, 14.382], [7.278, 1.729, 11.719], [7.122, 0.737, 6.95], [2.515, 6.272, 5.847], [0.587, 4.054, 7.471], [3.383, 0.808, 12.61], [6.312, 1.543, 14.506], [3.673, 5.224, 9.93], [2.121, 0.061, 5.547], [1.067, 1.28, 5.882], [10.363, 7.742, 12.333], [4.037, 5.784, 5.371], [10.129, 0.573, 5.548], [4.107, 6.903, 12.156], [3.575, 5.255, 8.299], [0.416, 9.106, 6.972], [7.83, 2.75, 12.822], [7.108, 8.424, 6.551], [8.837, 1.062, 14.756], [5.492, 5.781, 6.184], [1.964, 9.177, 6.422], [6.882, 6.805, 10.452], [5.317, 9.646, 12.194], [1.657, 3.068, 8.187], [7.347, 8.009, 8.11], [1.652, 2.82, 11.085], [0.443, 5.022, 14.278], [6.373, 9.893, 6.392], [2.534, 8.79, 13.054], [7.41, 8.219, 12.704], [2.756, 7.674, 11.85], [0.985, 2.749, 5.173], [1.237, 5.369, 5.299], [7.748, 2.145, 10.257], [6.233, 7.219, 5.918], [6.572, 4.59, 5.858], [0.334, 4.105, 5.87], [6.996, 9.352, 10.264], [9.618, 4.692, 17.751], [2.228, 8.292, 21.878], [0.465, 3.359, 23.693], [3.976, 7.178, 22.165], [5.722, 5.772, 21.679], [0.552, 1.848, 19.986], [3.932, 1.329, 19.936], [7.481, 0.552, 23.63], [5.845, 0.569, 19.472], [3.972, 3.363, 23.692], [0.471, 0.55, 23.636], [3.97, 1.928, 22.167], [9.099, 7.5, 18.031], [0.476, 7.176, 22.172], [9.162, 5.684, 19.504], [7.468, 3.361, 23.689], [7.59, 4.546, 19.612], [3.834, 6.25, 16.382], [0.307, 9.806, 19.497], [6.006, 1.128, 17.63], [9.219, 4.511, 23.266], [5.855, 6.802, 17.956], [5.888, 5.514, 19.539], [2.215, 0.515, 21.682], [9.168, 0.67, 19.599], [10.246, 7.93, 13.996], [9.056, 8.011, 15.779], [2.218, 4.51, 23.267], [2.09, 0.517, 19.514], [5.72, 3.043, 21.872], [0.482, 3.182, 18.228], [3.969, 5.802, 23.633], [0.466, 1.925, 22.164], [3.983, 8.611, 23.693], [7.167, 8.283, 18.369], [0.447, 7.025, 19.972], [5.722, 4.512, 23.261], [7.476, 8.611, 23.691], [5.727, 8.295, 21.87], [0.571, 8.288, 18.176], [9.479, 1.639, 17.892], [9.22, 5.771, 21.686], [2.054, 5.669, 19.583], [10.274, 9.576, 16.731], [9.23, 9.764, 23.262], [9.23, 8.293, 21.878], [1.736, 1.309, 17.603], [4.022, 1.192, 15.496], [7.739, 9.858, 19.393], [0.481, 8.608, 23.699], [3.959, 6.561, 19.939], [2.738, 10.409, 16.321], [10.258, 1.083, 16.096], [7.472, 1.927, 22.16], [5.729, 9.76, 23.262], [7.466, 7.042, 20.032], [5.336, 9.146, 18.95], [5.724, 0.518, 21.679], [7.468, 5.804, 23.638], [7.476, 7.178, 22.166], [3.973, 0.552, 23.635], [2.218, 3.039, 21.881], [9.225, 0.518, 21.675], [2.213, 5.767, 21.683], [8.056, 3.501, 15.314], [2.255, 4.225, 18.042], [2.466, 3.035, 14.199], [2.814, 5.579, 14.015], [0.47, 5.8, 23.643], [2.228, 9.761, 23.267], [7.474, 1.73, 20.097], [9.219, 3.046, 21.873], [4.991, 4.234, 18.31], [5.97, 0.134, 16.035], [4.955, 5.605, 13.405], [6.856, 5.682, 12.846], [4.511, 9.311, 16.405], [0.267, 3.036, 16.153], [1.288, 0.4, 14.85], [0.967, 1.546, 11.765], [4.383, 2.372, 13.905], [4.916, 4.017, 14.925], [2.609, 9.489, 18.29], [4.015, 7.844, 17.756], [3.936, 4.374, 16.721], [9.213, 6.756, 11.764], [9.491, 4.8, 15.744], [7.413, 9.069, 16.437], [1.578, 7.081, 14.766], [2.136, 7.016, 18.15], [0.243, 6.806, 16.254], [2.208, 8.508, 15.899], [1.382, 10.483, 12.873], [0.06, 9.272, 11.874], [0.379, 4.48, 19.848]]}, "run_times": ["melt and quench of 2 cells with the learned potential PET-MAD, 64 runs (167 atoms): 2,352 to 5,204 s each on 4 vCPUs (AMD EPYC, Intel Xeon).", "r²SCAN relaxation, 128 runs (167 atoms): 99 to 1,208 s each on 16 vCPUs (AMD EPYC, Intel Xeon).", "HSE06 single point, 4 runs (167 atoms): 460 to 646 s each on 16 vCPUs (AMD EPYC)."]}